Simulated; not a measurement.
{"formula": "AgNiPdO4", "space_group": "Imma", "property": "magnetic ground state among collinear orders", "method": {"name": "r²SCAN+U (U = 2.4 eV on Ni)", "program": "dft", "known_error": "On oxides and halides with a U in our tests, it told rightly whether a magnet has a net moment or is an antiferromagnet in 158 of 184, missed measured ordered moments by 0.3 μB on average, and gave an order to 10 of 11 that really have none. Its competing phases and elements may have used any of our builds. Put on one zero, their energies agreed within 0.13 meV per atom in nine of ten, but about one magnetic run in fifty ended in another state."}, "notes": ["The moments are spins alone, and a site's is that within a sphere whose radius is about 0.4 of its atom's shortest bond.", "A label such as O1 counts that element's sites, in the structure's order.", "The polarisation is averaged over about 0.1 eV."], "caution": "Some of these results are doubtful; see the notes after them.", "structure": {"cell": {"a": 5.882, "b": 6.222, "c": 8.915}, "sites": [["Ag", "4e", 0, 0.25, 0.6503], ["Ni", "4c", 0.25, 0.25, 0.25], ["Pd", "4a", 0, 0, 0], ["O", "8h", 0, 0.0466, 0.2238], ["O", "8i", 0.2193, 0.25, 0.0127]], "relaxed_in": "r²SCAN+U (U = 2.4 eV on Ni)", "starting_structure": "a calculated one from the Alexandria database"}, "values": {"magnetic_order": "ferromagnetic", "kind_of_order_is_decided_in_this_method": true, "net_moment_μB_per_formula_unit": 1.0, "magnetisation_T": 0.14, "site_moments_μB": {"Ag": -0.14, "Ni": 1.33, "O1": -0.12}, "spin_polarisation_at_fermi_level_percent": 100, "whole_band_gap_of_the_insulating_spin_eV": 1.02, "list_of_orders": [{"order": "parallel spins", "energy_meV_per_magnetic_atom": 0}, {"order": "spins opposed in none of the Ni–Ni pairs at 2.94 Å, half at 5.44 Å and none at 6.22 Å", "energy_meV_per_magnetic_atom": 9.0}, {"order": "spins opposed in none of the Ni–Ni pairs at 2.94 Å, all at 5.44 Å and none at 6.22 Å", "energy_meV_per_magnetic_atom": 17.8}, {"order": "spins opposed in half of the Ni–Ni pairs at 2.94 Å, half at 5.44 Å and none at 6.22 Å", "energy_meV_per_magnetic_atom": 19.5}, {"order": "spins opposed in all of the Ni–Ni pairs at 2.94 Å, all at 5.44 Å and none at 6.22 Å", "energy_meV_per_magnetic_atom": 19.7}]}, "ground_state": {"method": "r²SCAN+U", "program": "dft", "energy_above_hull_meV_per_atom": 34}, "notes_on_the_results": {"notes": ["By their coarse meshes of k-points, the list's energies can be several meV off.", "This is the lowest state found from 14 collinear starts. The list's distances and energies, per Ni, are from rougher runs with fewer k-points, on the structure relaxed from parallel spins. With the two compared states relaxed and with the full k-points, the best other state of short period (spins opposed in none of the pairs at 2.94 Å, all at 5.44 Å and none at 6.22 Å) lies 17.2 meV per Ni higher. An order that turns over less often, as with two layers up and two down, or unevenly, as with one spin in four, lies closer to parallel spins, at +8.6 meV per Ni with the full k-points, but isn't counted as the best other state. The list leaves out further states, from +20 up.", "The electrons with a U may settle in several states, and this is the lowest that a search found in this cell.", "It is a half-metal, with its gap in the minority spin.", "The crystal comes out as a metal with its U, which suits insulators: a U favours moments, and an order of charges or orbitals that would open a gap can be missed."]}}